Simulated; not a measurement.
{"formula": "K2Hg3Br8", "space_group": "C2/m", "property": "band gap", "method": {"name": "HSE06, without phonons or spin–orbit coupling, but for the values that name the coupling", "program": "dft", "known_error": "In our tests on 150 semiconductors to which it gave 1 to 4 eV, HSE06 missed the measured gap by 0.3 eV on average, and was up to about 1 eV too narrow in ionic ones."}, "notes": ["The change that spin–orbit coupling makes to the gap is from HSE06 made self-consistent with it.", "Coordinates of k are in the reciprocal axes of the conventional cell."], "caution": "The crystal's structure or ground state is in some doubt; see the notes after the results.", "values": {"band_gap_eV": 3.37, "gap_type": "indirect", "valence_top_at": "zone-boundary point k = (0, 0, 0.5)", "conduction_bottom_at": "Γ", "least_direct_gap_eV": 3.65, "least_direct_gap_at": "Γ", "band_gap_with_spin_orbit_eV": 3.34, "least_direct_gap_with_spin_orbit_eV": 3.52}, "structure": {"cell": {"a": 14.731, "b": 10.55, "c": 5.966, "beta": 103.94}, "sites": [["K", "4i", 0.2743, 0, 1.0368], ["Hg", "2a", 0, 0, 0], ["Hg", "4h", 0, 0.3042, 0.5], ["Br", "4i", 0.1195, 0, 0.37], ["Br", "4i", 0.3894, 0, 0.6202], ["Br", "8j", 0.1136, 0.2334, 0.8706]], "relaxed_in": "r²SCAN+rVV10", "starting_structure": "a calculated one from the Open Quantum Materials Database"}, "ground_state": {"method": "r²SCAN+rVV10", "program": "dft", "energy_above_hull_meV_per_atom": 39, "band_gap_eV": 2.62, "band_gap_with_spin_orbit_eV": 2.6, "magnetic_order": "none"}, "notes_on_the_results": {"notes": ["The remaining notes are on the crystal's structure and ground state.", "The crystal's relaxation moved far from the starting structure."]}, "run_times": {"this_property": ["HSE06 single point with band energies, 2 runs (13 atoms): 15 s (9 k-points, bands at 1 k-point) and 34 s (30 k-points, bands at 4 k-points) on 16 vCPUs (Intel Xeon).", "HSE06+SOC single point with band energies (13 atoms, 9 k-points, bands at 1 k-point): 44 s on 32 vCPUs (Intel Xeon).", "Together these used 37 vCPU-minutes."]}}